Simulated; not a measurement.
{"formula": "LaRh4Sn6", "space_group": "I-42m", "property": "Bader charges", "method": {"name": "r²SCAN, with Bader's analysis of the density", "program": "our DFT code", "known_error": "In our tests on over 100 crystals, our DFT code's and VASP's mean charges of an element differed by 0.01 e in the median, and by about 0.3 e at most, in perchlorates, where our DFT code's match a calculation with all the electrons."}, "notes": ["A Bader charge is not an oxidation state: in a salt it's usually smaller, and in an alloy it also counts how the atoms share the space.", "Our own script averages the atoms' charges, and gives any maximum of the density on a bond between two like atoms of a non-metal or metalloid to those atoms.", "Electrons between the atoms, as in an electride, count as an atom's unless the density has a maximum there.", "The values leave out spin–orbit coupling."], "values": {"mean_charges_e": {"La": 1.55, "Rh": -0.88, "Sn": 0.33}, "mean_basin_volumes_Å3": {"La": 22.4, "Rh": 20.1, "Sn": 22.4}}, "structure": {"cell": {"a": 7.014, "c": 9.649}, "sites": [["La", "2a", 0, 0, 0], ["Rh", "8i", 0.1807, 0.1807, 0.417], ["Sn", "4c", 0, 0.5, 0], ["Sn", "8i", 0.1717, 0.1717, 0.6968]], "relaxed_in": "r²SCAN", "starting_structure": "a calculated one from the Open Quantum Materials Database"}, "ground_state": {"method": "r²SCAN", "program": "our DFT code", "energy_above_hull_meV_per_atom": 0, "magnetic_order": "none"}, "run_times": {"this_property": ["Our DFT code, r²SCAN single point with Bader charges (11 atoms, 7×7×7 k-mesh): 42 s on 4 vCPUs (AMD EPYC)."]}}